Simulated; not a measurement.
{"formula": "LaTaSn", "space_group": "P4/nmm", "property": "magnetic moments under pressure", "method": {"name": "r²SCAN, from cells of slightly less and more volume with the shape and atoms relaxed, at 0 K", "program": "dft", "known_error": "In our tests of r²SCAN on three strongly magnetic metals, the net moment's fall with pressure was within 12% of the measured one in two of them, but three times too small in YFe₂, and in 29 crystals whose d ln m/d ln V was 1 or more, another meta-GGA found no magnetic order in half, and typically differed by a factor of two in the rest."}, "notes": ["The values leave out spin–orbit coupling.", "The remaining notes are on the crystal's structure and ground state.", "r²SCAN can give a metal moments that are too large, or that the real one lacks, and can choose the wrong order."], "structure": {"origin_choice": 2, "cell": {"a": 4.259, "c": 8.769}, "sites": [["La", "2c", 0.25, 0.25, 0.3526], ["Ta", "2a", 0.75, 0.25, 0], ["Sn", "2c", 0.25, 0.25, 0.7728]], "relaxed_in": "r²SCAN", "starting_structure": "a guess, made by putting other elements into a known structure and scaling its cell"}, "values": {"log_moment_slope_with_log_volume": 0.41, "hydrostatic_bulk_modulus_GPa": 79.6}, "ground_state": {"method": "r²SCAN", "program": "dft", "energy_above_hull_meV_per_atom": 224, "magnetic_order": "ferromagnetic"}, "notes_on_the_results": {"notes": ["With 2% less and more volume (steps of 0.02 in ln V), and the shape and atoms relaxed, in the same magnetic order, the pressure changes by +1.66 and −1.52 GPa, which is a bulk modulus of 79.6 GPa. Each 1% of volume changes a by 0.29% and c by 0.42%.", "The integral of the spin density's size, which is 0.26 μB per atom, changes by −0.98% when squeezed and by +0.65% when stretched, so d ln m/d ln V is 0.41. The net moment changes by −0.003 and +0.002 μB per formula unit."]}, "run_times": {"this_property": ["r²SCAN relaxation in a fixed cell, 7 runs (6 atoms, 512 k-points, spin-polarised): from 12 s (1 step) to 36 s (4 steps) on 16 vCPUs, summing to 2.4 min."]}}